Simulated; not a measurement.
{"title": "Electromigration: the electrons' wind on Rh as it jumps into a vacancy of RhSi", "method": "Plane-wave PAW DFT, at 570 eV with a Fermi–Dirac smearing of 0.1 eV and no spin–orbit coupling, in a cell of 128 sites at the cold lattice. r²SCAN relaxed this named jump's ends, from shaken starts, and its path, by a nudged elastic band of five images that also tried three routes to the side, and searched its start and top for lower electronic states. Other routes through the crystal weren't searched here. On a spline through that band, and with no further relaxation, 11 images (half of them by symmetry) gave self-consistent Hamiltonians on 4×4×4 k-points, which the program projected on s, p and d orbitals on 2×2×2. The highest energy is that of a parabola through the top three. The wind is from our own script, and not from that program. It sets each Hamiltonian into the infinite crystal, solves for the scattered waves at the Fermi level (broadened by 0.06 eV) to all orders, fills them as a current would with one relaxation time for all, and sums their work on the atom and its yielding neighbours. Between images it interpolates the Hamiltonians by a cubic, and takes more points of that wherever the force peaks. PBEsol, RPBE and LAK take the same path, scaled to each one's own volume of the crystal, and start from the same spin state. This is a jump in the bulk, whereas atoms in a thin line mostly move along its boundaries and faces. LAK's energies aren't given.", "our tests": "From cells of 64 sites to ones of 108 or 125, r²SCAN's K changed by 1 to 11% for the own atoms of Al, Cu and Mo, by 9 µΩ·cm (over half of a value near zero) for Rh's, and by 40% for Ni in NiAl. From about 100 sites to twice as many, it changed by 7% for that jump and by 4% for one of Al in CuAl2. Twice as many images changed it by 2% or less for Mn in Cu and Nb in Al3Nb, by 3 and 12 µΩ·cm (17% and nearly all, of values near zero) for Ir in IrAl and Rh in RhSi, and by 6 to 48% for Co in Cu, Rh, Ir, W and Co2Si, whose electronic state seems to switch on the way. A band of 11 images changed it by at most 5% in five crooked jumps, and twice the broadening raised Mo's by 11%. On unrelaxed jumps in PBEsol, a rough second route through the program's own linear response gave the force at the top within about 15% in Cu and Al and 35% in Mo. The single relaxation time is untested, and matters most where electrons and holes nearly cancel.", "lab check": "This method missed its lab check. Against 14 firmly measured effective charges times resistivities, nearly all in noble or simple metals, the main method had the wrong sign in 1 (sodium, whose cold cell distorted), and erred by a factor of 1.7 on average, with a wrong sign counted as tenfold. Against 14 less certain ones it had the wrong sign in 4, and the factor was 3.3. In transition metals its sign was wrong in 3 of 4. Most measurements include the direct force, and laboratories differ severalfold. We found none for Ru, Mo, Rh, Ir, W or a compound.", "host": {"formula": "RhSi", "structure": "MnP type", "space group": "Pnma (62)", "a, b and c in r²SCAN, Å": [5.545, 3.095, 6.372]}, "jump": {"sites": "from the Rh site to another", "length, Å": 3.09, "in units of a, b and c": [0.0, -1.0, 0.0], "its path, in r²SCAN": "With its copies this jump leads only along chains."}, "result": {"about": "K is the current's work over the whole jump, divided by the jump's length, the charge e and the current density. It's negative where the atom is pushed along the electrons' flow, towards the anode, and K over the metal's resistivity is the wind's part of this jump's effective charge Z*. The field's direct force isn't in it. An element's measured Z* combines all the jumps that carry it through the crystal, and a solute's also has the flow of vacancies around it.", "the wind's coefficient K, in µΩ·cm, for a current along the jump": {"r²SCAN": -109, "PBEsol": -125, "RPBE": -120, "LAK": -96}, "K with the Fermi level 0.05 eV lower and higher, in r²SCAN": [-99, -134], "direction": "As calculated, with the current along the jump, the wind pushes it along the electrons' flow in each method, and their range is 26% of their mean. K's real sign may be the opposite, since this method often had the wrong sign against the few, uncertain measurements in transition metals. This record's doubts may reach the sign too.", "the size of its mean force at 10 MA/cm², in r²SCAN, eV/µm": 0.11, "the highest energy over the start, with no current, eV": {"r²SCAN": 2.78, "PBEsol": 2.77, "RPBE": 2.48}, "rates": {"about": "The common logarithm of (kT/h) exp(−E/kT), per second, for this jump once the vacancy is there, with the highest energy as E. The prefactor is assumed, so it may be a power of ten or two off. In our tests, larger cells changed such barriers by up to 7%, or by up to about 2.5 powers of ten at 105 °C.", "105 °C": {"r²SCAN": -24.2, "PBEsol": -24.0, "RPBE": -20.2}, "400 °C": {"r²SCAN": -7.7, "PBEsol": -7.6, "RPBE": -5.4}}}, "along the path, in r²SCAN": {"the atom's progress along the jump at each image, Å": [-0.02, 0.22, 0.5, 0.84, 1.2, 1.55, 1.9, 2.25, 2.59, 2.87, 3.11], "energy at each image, eV": [0.0, 0.25, 0.92, 1.91, 2.62, 2.78, 2.62, 1.91, 0.92, 0.25, 0.0], "K in each stretch between images, µΩ·cm": [177, 98, -117, -355, -209, -208, -356, -116, 98, 177], "its nearest atoms in r²SCAN, Å": {"at the start": ["1 Si at 2.40", "1 Si at 2.41", "1 Si at 2.42", "1 Si at 2.46", "1 Si at 2.48", "1 Si at 2.50", "1 Rh at 2.83", "1 Rh at 2.84"], "at the top": ["1 Si at 2.18", "1 Si at 2.29", "2 Si at 2.61"]}, "the whole defect's resistivity, µΩ·cm per at.%": {"by our script, with Ziman's formula, along the jump": {"at the start": 32.0, "at the middle image": 53.7}, "at the start, as a mean over directions": {"by that formula": 95.2, "by the program's own solver, in r²SCAN": 85.7}}}, "doubts": ["Some of these results are doubtful; see the notes after them."], "series": ["The electrons' wind on the host atoms in conductors for wiring"], "structures, in r²SCAN": {"crystal": {"primitive vectors, Å": [[0.0, -3.0947, 0.0], [-5.545, 0.0, 0.0], [0.0, 0.0, -6.3721]], "atoms, Å": ["Si -1.7534 -2.3211 -0.3642", "Si -3.7915 -0.7737 -6.008", "Si -4.5259 -2.3211 -2.8219", "Si -1.0191 -0.7737 -3.5502", "Rh -2.7604 -2.3211 -4.4763", "Rh -2.7846 -0.7737 -1.8959", "Rh -5.5329 -2.3211 -5.0819", "Rh -0.0121 -0.7737 -1.2902"], "supercell, in primitive vectors": [[0, 0, -2], [0, -2, -1], [-4, 0, -1]]}, "the jump's two sites, Å": [[-2.7604, -2.3211, -4.4763], [-2.7604, -5.4158, -4.4763]], "the atom and its nearest at the start, from its first site": ["Rh -0.002 0.017 -0.006", "Si -1.031 1.556 -1.53", "Si -1.017 -1.611 -1.469", "Si -1.762 -0.022 1.65", "Si 1.004 -0.002 -2.247", "Si 1.677 -1.577 0.879", "Si 1.744 1.549 0.917", "Rh -2.769 -0.009 -0.598", "Rh 2.769 -0.012 -0.611", "Rh -0.022 1.53 2.577", "Rh -0.034 -1.571 2.537", "Rh 0 3.118 -0.003", "Si -1.715 -3.096 1.609", "Si -1.764 3.09 1.656", "Si 1.007 3.102 -2.267", "Si 1.035 -3.096 -2.26", "Rh -0.019 -1.553 -3.767", "Rh -0.024 1.539 -3.786", "Si 3.762 -0.021 1.643", "Rh -2.708 -3.096 -0.62"], "the atom and its nearest at the top, from its first site": ["Rh -0.128 -1.548 0.001", "Si -1.187 -1.549 -1.9", "Si 1.877 -1.547 1.103", "Si -1.615 -3.011 1.566", "Si -1.615 -0.084 1.565", "Rh 0.013 -1.547 2.712", "Si 1.024 -0.073 -2.294", "Si 1.025 -3.022 -2.295", "Rh -2.668 -3.056 -0.651", "Rh -2.667 -0.039 -0.651", "Rh 2.65 -3.053 -0.577", "Rh 2.65 -0.041 -0.577", "Si -1.049 -4.652 -1.482", "Si -1.049 1.557 -1.481", "Si 1.696 -4.661 0.901", "Si 1.696 1.566 0.902", "Si -3.783 -1.547 0.929", "Rh -0.055 -1.546 -3.922", "Rh -0.021 -4.622 2.56", "Rh -0.021 1.527 2.559", "Rh -2.778 -1.548 3.169"]}, "notes_on_the_results": {"doubts": ["This crystal has few carriers, and our tests were in good metals, so K may be far off."]}, "run_times": ["r²SCAN relaxation of the perfect crystal (8 atoms): 25 s on 8 vCPUs (AMD EPYC).", "r²SCAN relaxations and nudged elastic band in the DFT code (127 atoms): 6,499 s on 16 vCPUs (AMD EPYC).", "r²SCAN single points along a jump, with their models in local orbitals, in the DFT code (127 atoms): 2,439 s on 32 vCPUs (AMD EPYC).", "PBEsol stresses of the perfect crystal, for its volume, in the DFT code (8 atoms): 35 s on 8 vCPUs (AMD EPYC).", "PBEsol single points along a jump, with their models in local orbitals, in the DFT code (127 atoms): 2,068 s on 32 vCPUs (Intel Xeon).", "RPBE stresses of the perfect crystal, for its volume, in the DFT code (8 atoms): 33 s on 8 vCPUs (AMD EPYC).", "RPBE single points along a jump, with their models in local orbitals, in the DFT code (127 atoms): 5,333 s on 32 vCPUs (Intel Xeon).", "LAK stresses of the perfect crystal, for its volume, in the DFT code (8 atoms): 53 s on 8 vCPUs (AMD EPYC).", "LAK single points along a jump, with their models in local orbitals, in the DFT code (127 atoms): 2,089 s on 32 vCPUs (AMD EPYC).", "r²SCAN residual resistivity in the DFT code (127 atoms): 659 s on 16 vCPUs (AMD EPYC)."]}